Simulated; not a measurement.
{"formula": "BaNiGe3", "space_group": "Cmcm", "property": "optical response and colour of a metal", "method": {"name": "r²SCAN", "program": "dft", "known_error": "In our tests on 21 metals, its reflectance near 633 nm missed the measured one by 4 percentage points in the median, but by 19 to 28 in copper, TiN and AuAl₂, and in an earlier test by 38 in VN."}, "notes": ["The spectrum is that of independent particles, without local fields or spin–orbit coupling. The free electrons' damping isn't calculated, but taken as 0.1 eV. The transitions between bands are smeared by 0.1 eV, and their lifetimes, which would smooth peaks and dips, are left out.", "A reflectance is a flat surface's at normal incidence, and the colour is that of its mirror reflection in daylight. They and ε are means over polarisations. The film is free-standing and has that mean ε, and the sunlight is AM1.5G. The sphere is far smaller than the wavelength, and a value for a range is a mean over photon energy.", "The lowest plasmon is taken as the first energy at which ε₁ rises through zero with an ε₂ under 2, or under 5 if that zero is sharp. The strongest peak of energy loss can lie far higher. Over 8 eV ε₁ often grazes zero, so the plasmon can be many eV wide, and another zero could have counted. Its energy hasn't been tested against measurement."], "values": {"unscreened_plasma_energy_of_free_electrons_eV": 4.26, "least_unscreened_plasma_energy_over_polarisations_eV": 3.19, "polarisation_of_plasmon_and_onset": "along c", "lowest_plasmon_eV": 12.95, "interband_onset_eV": null, "reflectance_percent": {"450 nm": 50, "550 nm": 53, "633 nm": 55, "650 nm": 56}, "permittivity_at_633_nm": {"ε1": -1.6, "ε2": 17}, "interband_ε2": {"0.5 eV": 64, "0.75 eV": 44, "1 eV": 33, "1.25 eV": 30, "1.5 eV": 25, "2 eV": 17, "3 eV": 14, "5 eV": 8.1}, "plasmonic_quality_−ε1/ε2_at_633_nm": 0.09, "colour_CIELAB": {"L*": 78, "a*": -1, "b*": 3, "C*": 3}, "sunlight_absorbed_by_an_opaque_piece_percent": 41, "daylight_through_a_10_nm_film_percent": 25, "width_of_hyperbolic_range_eV": 0.0, "absorption_of_a_small_sphere_in_water_um2_per_um3": {"400 to 700 nm": 16, "700 to 1350 nm": 4.8}, "mean_interband_ε2_from_800_to_2500_nm": 37}, "structure": {"cell": {"a": 6.402, "b": 10.009, "c": 6.392}, "sites": [["Ba", "4c", 0, 0.2347, 0.25], ["Ni", "4c", 0, 0.614, 0.25], ["Ge", "4c", 0, 0.861, 0.25], ["Ge", "8e", 0.2818, 0, 0]], "relaxed_in": "r²SCAN", "starting_structure": "a calculated one from the Alexandria database"}, "ground_state": {"method": "r²SCAN", "program": "dft", "energy_above_hull_meV_per_atom": 43, "magnetic_order": "none"}, "notes_on_the_results": {"notes": ["The free electrons' plasma energy is 4.26 eV (4.6 along a, 3.2 along b and 4.8 along c). The plasmon is given for light polarised along c, where the crystal conducts best. That polarisation's ε₁ first rises through zero at 2.99 eV, but with an ε₂ of 13 that is too damped to count as a plasmon. The lowest zero that is sharp, or has little loss, is the plasmon at 12.95 eV.", "For light polarised along c, the ε₂ of the transitions between bands is already over 1 at 0.3 eV, the lowest energy that is looked at, so no onset is given. A clear window, in which it stays under 1 just above the plasmon, is looked for only where the plasmon lies under 5 eV.", "At 633 nm, by axis, ε is −5.2 + 20i along a, 7.9 + 15i along b and −7.4 + 16i along c. Depending on the polarisation, it reflects 59% along a, 44% along b and 61% along c, a contrast of 17 points.", "The absorption of a small sphere of it in water has no strong, clear peak between 0.5 and 5 eV, but rises to 65 μm² per μm³ by 5 eV. The sphere's plasmon needs ε₁ near −3.5 and a small ε₂.", "From 0.59 eV to 3.13 eV, ε₁ is negative for one polarisation and positive for another, and that is the widest of several such stretches. But to count as hyperbolic it has to be larger in size than ε₂ in both, and no such range is 0.05 eV wide. Within that stretch it comes nearest at 1.94 eV, where ε is −5.4 + 20i along a, 7.6 + 15i along b and −7.8 + 16i along c."]}, "run_times": {"this_property": ["r²SCAN single point with independent-particle optics (10 atoms, 300 k-points, 150-point k-mesh for the optics, 151 bands, k·p interpolation between the k-points): 1.8 min on 4 vCPUs (AMD EPYC)."]}}